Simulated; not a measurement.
{"formula": "In3AsP2", "space_group": "Cc", "property": "Seebeck coefficient against doping and temperature", "of": {"carriers": "electrons"}, "method": {"name": "Boltzmann equation at a constant relaxation time, on r²SCAN's bands with spin–orbit coupling and without rVV10", "program": "The DFT code and BoltzTraP2 26.3.1", "known_error": "In our tests on 18 doped crystals with gaps under 1 eV in r²SCAN, it missed 76 measured coefficients by 24 μV/K in the median, and nine in ten by under 100."}, "notes": ["BoltzTraP2 interpolated the bands from 404 k-points that symmetry leaves distinct, and misses further points near the edges by about 1 meV.", "Each mass is that of one parabolic band with as many electrons and the same conductivity or Seebeck coefficient. Those are of the electrons alone, and count the undoped crystal's own among them.", "The values without an axis are for grains of all orientations side by side. In so low a symmetry the axes are the conductivity's principal ones, which are found anew at each doping and temperature.", "While one sign of carrier conducts, the coefficient depends on how the relaxation time changes with energy, and not on its length. The second set of values has scattering in proportion to the density of states, which in doped crystals missed measurements by more, nearly always falling short, and sometimes had the wrong sign.", "Doping only moves the Fermi level in the static crystal's bands, which is crude at 10²¹ per cm³. Phonon drag and polarons are left out, and whether the crystal can be so doped or so heated isn't calculated."], "caution": "Some of these results are doubtful; see the notes after them.", "structure": {"cell": {"a": 7.286, "b": 12.624, "c": 7.284, "beta": 109.45}, "sites": [["In", "4a", 0, 0.083, 0], ["In", "4a", 0.0097, 0.2459, 0.5008], ["In", "4a", 0.0118, 0.4124, 0.0086], ["As", "4a", 0.3821, 0.0842, 0.1275], ["P", "4a", 0.3819, 0.2517, 0.6285], ["P", "4a", 0.3825, 0.417, 0.1282]], "relaxed_in": "r²SCAN+rVV10", "starting_structure": "a calculated one from the Alexandria database"}, "values": {"net_doping_per_cm3": [1e+18, 1e+19, 1e+20, 1e+21], "seebeck_coefficient_microvolt_per_K": {"300 K": [-148, -46, null, null], "600 K": [-234, -90, null, null], "900 K": [-287, -132, null, null]}, "seebeck_coefficient_with_scattering_by_density_of_states_microvolt_per_K": {"300 K": [-97, -13, null, null], "600 K": [-169, -35, null, null], "900 K": [-218, -61, null, null]}, "seebeck_coefficient_by_axis_microvolt_per_K": {"best conducting": {"300 K": [-148, -46, null, null], "600 K": [-234, -90, null, null], "900 K": [-286, -132, null, null]}, "second": {"300 K": [-148, -46, null, null], "600 K": [-234, -90, null, null], "900 K": [-286, -132, null, null]}, "third": {"300 K": [-148, -46, null, null], "600 K": [-234, -91, null, null], "900 K": [-287, -132, null, null]}}, "conductivity_over_relaxation_time_1e18_per_ohm_m_s": {"300 K": [0.41, 3.0, null, null], "600 K": [0.36, 2.9, null, null], "900 K": [0.33, 2.6, null, null]}, "conductivity_over_relaxation_time_by_axis_1e18_per_ohm_m_s": {"best conducting": {"300 K": [0.41, 3.0, null, null], "600 K": [0.37, 2.9, null, null], "900 K": [0.33, 2.7, null, null]}, "second": {"300 K": [0.41, 3.0, null, null], "600 K": [0.36, 2.9, null, null], "900 K": [0.33, 2.7, null, null]}, "third": {"300 K": [0.41, 3.0, null, null], "600 K": [0.36, 2.8, null, null], "900 K": [0.33, 2.6, null, null]}}, "undoped_seebeck_coefficient_microvolt_per_K": {"600 K": -446, "900 K": -277}, "undoped_seebeck_coefficient_with_scattering_by_density_of_states_microvolt_per_K": {"600 K": -568, "900 K": -363}, "undoped_seebeck_coefficient_by_axis_microvolt_per_K": {"best conducting": {"600 K": -434, "900 K": -269}, "second": {"600 K": -449, "900 K": -278}, "third": {"600 K": -455, "900 K": -283}}, "undoped_conductivity_over_relaxation_time_1e18_per_ohm_m_s": {"600 K": 0.0035, "900 K": 0.065}, "undoped_conductivity_over_relaxation_time_by_axis_1e18_per_ohm_m_s": {"best conducting": {"600 K": 0.0035, "900 K": 0.066}, "second": {"600 K": 0.0035, "900 K": 0.066}, "third": {"600 K": 0.0035, "900 K": 0.065}}, "undoped_carriers_of_each_sign_per_cm3": {"600 K": 8200000000000000.0, "900 K": 1.7e+17}, "fermi_level_above_the_conduction_band_bottom_eV": {"300 K": [0.05, 0.23, null, null], "600 K": [0.01, 0.21, null, null], "900 K": [-0.06, 0.19, null, null]}, "conductivity_mass_in_electron_masses": {"300 K": [0.068, 0.094, null, null], "600 K": [0.077, 0.099, null, null], "900 K": [0.088, 0.11, null, null]}, "seebeck_mass_in_electron_masses": {"300 K": [0.06, 0.072, null, null], "600 K": [0.064, 0.074, null, null], "900 K": [0.07, 0.079, null, null]}, "highest_power_factor_over_relaxation_time_1e10_W_per_m_K2_s": {"300 K": 0.9, "600 K": 2.5, "900 K": 4.7}, "doping_at_that_power_factor_per_cm3": {"300 K": 1e+18, "600 K": 4e+18, "900 K": 5e+19}, "seebeck_coefficient_at_that_power_factor_microvolt_per_K": {"300 K": -133, "600 K": -133, "900 K": -70}, "with_a_coefficient_of_at_least_100_microvolt_per_K": {"highest_power_factor_over_relaxation_time_1e10_W_per_m_K2_s": {"900 K": 4.6}, "doping_at_that_power_factor_per_cm3": {"900 K": 1e+19}, "seebeck_coefficient_at_that_power_factor_microvolt_per_K": {"900 K": -126}}, "gap_of_these_bands_eV": 0.71}, "ground_state": {"method": "r²SCAN+rVV10", "program": "dft", "energy_above_hull_meV_per_atom": 2, "magnetic_order": "none"}, "notes_on_the_results": {"notes": ["The bands have a gap of 0.71 eV, against a gap of 0.77 eV without spin–orbit coupling.", "Within 0.3 eV of their bottom, the conduction bands have minima at Γ (one valley).", "The undoped values hang on the gap, and the coefficient above all on the assumption that electrons and holes have the same relaxation time. At 600 K they hold only for a perfect crystal, since a real one's defects can outnumber so few carriers. At 300 K the gap is too wide for the sums to give them.", "A null Seebeck coefficient at one doping is where the Fermi level would lie over 0.5 eV beyond the gap, which wasn't calculated.", "The highest power factor is sought among the dopings of 10¹⁷ to 10²¹ per cm³ that give the coefficient the carriers' own sign, and leave the Fermi level within 0.5 eV of the gap. At 900 K it is still rising at one of those limits. At 900 K its coefficient is under 100 μV/K in size, so the carriers' own conduction of heat would leave a poor thermoelectric.", "The remaining notes are on the crystal's structure and ground state.", "At its size, the gap in r²SCAN+rVV10 is typically 20 to 40% too narrow, by our tests, and can be under half the real one."]}, "run_times": {"this_property": ["r²SCAN single point, 2 runs (12 atoms): 7 s (36 k-points) and 27 s (5×5×5 k-mesh) on 4 vCPUs.", "r²SCAN single point with band energies (12 atoms, 80 k-points, bands at 129 k-points): 39 s on 4 vCPUs (AMD EPYC 9R45).", "r²SCAN single point with band energies (12 atoms, 80 k-points, bands at 5 k-points): 8 s on 16 vCPUs (Intel Xeon).", "r²SCAN+SOC single point with band energies, 4 runs (12 atoms, 4×4×4 k-mesh): from 44 s (bands at 32 k-points) to 2.2 min (bands at 214 k-points) on 16 vCPUs (AMD EPYC), summing to 5.4 min.", "BoltzTraP2, band interpolation and Boltzmann transport (12 atoms, 14 bands, 404 irreducible k-points): 18 s on 4 vCPUs (AMD EPYC).", "BoltzTraP2, band interpolation and search for valleys (12 atoms, 14 bands, 404 irreducible k-points): 15 s on 4 vCPUs (AMD EPYC).", "Together these used 96 vCPU-minutes."]}}